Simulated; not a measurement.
{"formula": "MnSb2Se4", "space_group": "C2/m", "property": "infrared spectrum", "method": {"name": "r²SCAN+rVV10, from the harmonic vibrations at Γ and the Born charges, with those charges from Berry phases, and with the electronic permittivity in PBEsol+U (U = 3.9 eV on Mn)", "program": "dft", "known_error": "In our tests of r²SCAN on 200 measured infrared and Raman lines of 41 crystals, half of the frequencies were within 1.6% and nine in ten within 7%, soft ones worst, but no intensity was compared with a measurement; none of those tests was on a magnet."}, "notes": ["By symmetry, the optical modes are 12Ag + 6Bg, seen in Raman spectra alone; and 7Au + 14Bu, seen in infrared spectra alone.", "Only a few kinds of bond are examined in naming a mode's motion, so it may also stretch others.", "The lines are at their harmonic, transverse frequencies. Stability away from Γ wasn't calculated. Intensities are areas, averaged over directions and for a mole of the formula as it's written. A relative one has the largest as 100, and is null where symmetry forbids the line. Brackets give the direction of the field that is absorbed. Only the main shares of the kinetic energy are given.", "The values leave out spin–orbit coupling.", "The remaining notes are on the crystal's structure and ground state.", "A non-collinear magnetic order, of which none was calculated, may be lower.", "Without a U, the gap in r²SCAN+rVV10 of a compound with moments on an open d shell can be several times too narrow.", "r²SCAN+rVV10 can choose the wrong magnetic order, or give one to a crystal that really has none."], "caution": "Some of these results are doubtful; see the notes after them.", "structure": {"cell": {"a": 13.204, "b": 3.967, "c": 15.419, "beta": 115.08}, "sites": [["Mn", "2a", 0, 0, 0], ["Mn", "2c", 0, 0, 0.5], ["Sb", "4i", 0.2314, 0, 0.3757], ["Sb", "4i", 0.3565, 0, 0.132], ["Se", "4i", 0.0124, 0, 0.1731], ["Se", "4i", 0.1653, 0, 0.6775], ["Se", "4i", 0.3419, 0, 0.9571], ["Se", "4i", 0.3952, 0, 0.5505]], "relaxed_in": "r²SCAN+rVV10", "starting_structure": "a calculated one from the Materials Project"}, "values": {"infrared_active_lines": 21, "strongest_line_cm-1": 108, "its_intensity_km_per_mol": 560, "total_intensity_km_per_mol": 2956, "highest_polar_longitudinal_frequency_cm-1": 228, "lines": [{"frequency_cm-1": 10, "symmetry": "Au (∥ b)", "relative_intensity": 2, "raman_active": false, "kinetic_energy": "Se 50%, Sb 41%"}, {"frequency_cm-1": 26, "symmetry": "Bu (⊥ b)", "relative_intensity": 2, "raman_active": false, "kinetic_energy": "Se 52%, Sb 36%"}, {"frequency_cm-1": 42, "symmetry": "Bg", "relative_intensity": null, "raman_active": true, "kinetic_energy": "Sb 84%, Se 16%"}, {"frequency_cm-1": 44, "symmetry": "Bu (⊥ b)", "relative_intensity": 4, "raman_active": false, "kinetic_energy": "Se 53%, Sb 37%"}, {"frequency_cm-1": 57, "symmetry": "Bg", "relative_intensity": null, "raman_active": true, "kinetic_energy": "Sb 81%, Se 19%"}, {"frequency_cm-1": 62, "symmetry": "Ag", "relative_intensity": null, "raman_active": true, "kinetic_energy": "Sb 65%, Se 35%"}, {"frequency_cm-1": 69, "symmetry": "Ag", "relative_intensity": null, "raman_active": true, "kinetic_energy": "Sb 53%, Se 47%"}, {"frequency_cm-1": 72, "symmetry": "Bu (⊥ b)", "relative_intensity": 6, "raman_active": false, "kinetic_energy": "Se 50%, Sb 26%, Mn 24%"}, {"frequency_cm-1": 75, "symmetry": "Au (∥ b)", "relative_intensity": 57, "raman_active": false, "kinetic_energy": "Sb 45%, Se 38%, Mn 16%", "motion": "stretches Sb–Se"}, {"frequency_cm-1": 77, "symmetry": "Ag", "relative_intensity": null, "raman_active": true, "kinetic_energy": "Se 55%, Sb 45%"}, {"frequency_cm-1": 79, "symmetry": "Bu (⊥ b)", "relative_intensity": 7, "raman_active": false, "kinetic_energy": "Se 45%, Sb 31%, Mn 24%"}, {"frequency_cm-1": 82, "symmetry": "Au (∥ b)", "relative_intensity": 35, "raman_active": false, "kinetic_energy": "Sb 49%, Se 35%, Mn 15%", "motion": "stretches Sb–Se"}, {"frequency_cm-1": 89, "symmetry": "Ag", "relative_intensity": null, "raman_active": true, "kinetic_energy": "Sb 53%, Se 47%"}, {"frequency_cm-1": 94, "symmetry": "Ag", "relative_intensity": null, "raman_active": true, "kinetic_energy": "Se 72%, Sb 28%"}, {"frequency_cm-1": 99, "symmetry": "Bg", "relative_intensity": null, "raman_active": true, "kinetic_energy": "Se 95%", "motion": "stretches Sb–Se"}, {"frequency_cm-1": 108, "symmetry": "Au (∥ b)", "relative_intensity": 100, "raman_active": false, "kinetic_energy": "Mn 58%, Se 36%", "motion": "stretches Mn–Se"}, {"frequency_cm-1": 111, "symmetry": "Ag", "relative_intensity": null, "raman_active": true, "kinetic_energy": "Se 86%"}, {"frequency_cm-1": 112, "symmetry": "Bg", "relative_intensity": null, "raman_active": true, "kinetic_energy": "Se 99%", "motion": "stretches Sb–Se"}, {"frequency_cm-1": 119, "symmetry": "Au (∥ b)", "relative_intensity": 80, "raman_active": false, "kinetic_energy": "Se 54%, Mn 36%", "motion": "stretches Sb–Se and Mn–Se"}, {"frequency_cm-1": 127, "symmetry": "Bu (⊥ b)", "relative_intensity": 25, "raman_active": false, "kinetic_energy": "Se 76%, Sb 20%", "motion": "stretches Sb–Se"}, {"frequency_cm-1": 130, "symmetry": "Bu (⊥ b)", "relative_intensity": 53, "raman_active": false, "kinetic_energy": "Mn 60%, Se 34%", "motion": "stretches Mn–Se"}, {"frequency_cm-1": 136, "symmetry": "Bu (⊥ b)", "relative_intensity": 9, "raman_active": false, "kinetic_energy": "Se 65%, Mn 20%, Sb 15%"}, {"frequency_cm-1": 137, "symmetry": "Bg", "relative_intensity": null, "raman_active": true, "kinetic_energy": "Se 85%", "motion": "stretches Sb–Se"}, {"frequency_cm-1": 140, "symmetry": "Bg", "relative_intensity": null, "raman_active": true, "kinetic_energy": "Se 86%", "motion": "stretches Sb–Se"}, {"frequency_cm-1": 143, "symmetry": "Bu (⊥ b)", "relative_intensity": 42, "raman_active": false, "kinetic_energy": "Mn 68%, Se 29%", "motion": "stretches Mn–Se"}, {"frequency_cm-1": 143, "symmetry": "Au (∥ b)", "relative_intensity": 3, "raman_active": false, "kinetic_energy": "Se 77%, Mn 17%", "motion": "stretches Mn–Se and Sb–Se"}, {"frequency_cm-1": 150, "symmetry": "Ag", "relative_intensity": null, "raman_active": true, "kinetic_energy": "Se 99%", "motion": "stretches Sb–Se"}, {"frequency_cm-1": 153, "symmetry": "Au (∥ b)", "relative_intensity": 1, "raman_active": false, "kinetic_energy": "Se 58%, Mn 39%", "motion": "stretches Mn–Se"}, {"frequency_cm-1": 157, "symmetry": "Ag", "relative_intensity": null, "raman_active": true, "kinetic_energy": "Se 100%"}, {"frequency_cm-1": 159, "symmetry": "Bu (⊥ b)", "relative_intensity": 6, "raman_active": false, "kinetic_energy": "Se 54%, Mn 39%", "motion": "stretches Mn–Se"}, {"frequency_cm-1": 176, "symmetry": "Bu (⊥ b)", "relative_intensity": 34, "raman_active": false, "kinetic_energy": "Se 61%, Sb 28%", "motion": "stretches Sb–Se"}, {"frequency_cm-1": 181, "symmetry": "Ag", "relative_intensity": null, "raman_active": true, "kinetic_energy": "Se 70%, Sb 30%", "motion": "stretches Sb–Se"}, {"frequency_cm-1": 190, "symmetry": "Ag", "relative_intensity": null, "raman_active": true, "kinetic_energy": "Se 63%, Sb 37%", "motion": "stretches Sb–Se"}, {"frequency_cm-1": 195, "symmetry": "Bu (⊥ b)", "relative_intensity": 50, "raman_active": false, "kinetic_energy": "Se 44%, Mn 29%, Sb 26%", "motion": "stretches Sb–Se and Mn–Se"}, {"frequency_cm-1": 196, "symmetry": "Ag", "relative_intensity": null, "raman_active": true, "kinetic_energy": "Se 58%, Sb 42%", "motion": "stretches Sb–Se"}, {"frequency_cm-1": 203, "symmetry": "Ag", "relative_intensity": null, "raman_active": true, "kinetic_energy": "Se 67%, Sb 33%", "motion": "stretches Sb–Se"}, {"frequency_cm-1": 206, "symmetry": "Bu (⊥ b)", "relative_intensity": 9, "raman_active": false, "kinetic_energy": "Se 43%, Sb 28%, Mn 28%"}, {"frequency_cm-1": 217, "symmetry": "Bu (⊥ b)", "relative_intensity": 0, "raman_active": false, "kinetic_energy": "Se 47%, Sb 37%, Mn 17%", "motion": "stretches Sb–Se"}, {"frequency_cm-1": 224, "symmetry": "Bu (⊥ b)", "relative_intensity": 6, "raman_active": false, "kinetic_energy": "Se 43%, Mn 36%, Sb 20%", "motion": "stretches Mn–Se and Sb–Se"}]}, "ground_state": {"method": "r²SCAN+rVV10", "program": "dft", "energy_above_hull_meV_per_atom": 0, "magnetic_order": "antiferromagnetic"}, "notes_on_the_results": {"notes": ["Those differ slightly, which adds to the error of any difference between the runs, and can by itself fail a check.", "HSE06 gave no electronic permittivity. One of its runs stopped before its end. So PBEsol stood in for HSE06, with a U of 3.9 eV on Mn. In our tests PBEsol+U's value was 8 to 34% above HSE06's in seven magnets, and 81% in one with a narrow gap, so it doesn't compare well with another crystal's in HSE06.", "The second strongest line, at 119 cm⁻¹, is 80% as strong as the strongest, so a small error could make them change places.", "The Born charges, as means over directions and each element's atoms, are 2.86 for Mn, 4.41 for Sb and −2.92 for Se. A line's dipole needn't follow from the mean Born charges, since their principal values run from 1.27 to 4.26 for Mn, from 2.70 to 6.45 for Sb and from −4.82 to −1.30 for Se.", "The polar mode at 10 cm⁻¹ is so soft that a small error in the forces would move it far.", "The lowest vibration at Γ, at 10 cm⁻¹, is too near zero to tell whether the crystal would distort."]}, "run_times": {"this_property": ["r²SCAN+rVV10 finite-difference Γ-point phonons with their ground state (28 atoms, 40 k-points, spin-polarised): 12 min on 16 vCPUs (AMD EPYC).", "r²SCAN+rVV10 single point with Berry-phase polarisation, 29 runs (28 atoms, 90 k-points, spin-polarised): 41 s to 6.1 min each on 16 vCPUs, summing to 50 min.", "HSE06 single point (28 atoms, 18 k-points, spin-polarised): 65 s on 16 vCPUs (AMD EPYC).", "HSE06 DFPT permittivity and Born charges with their ground state, unfinished (28 atoms, 18 k-points, spin-polarised): 15 h on 32 vCPUs (Intel Xeon).", "PBEsol+U single point (28 atoms, 18 k-points, spin-polarised): 38 s on 4 vCPUs (Intel Xeon).", "PBEsol+U single point (28 atoms, 60 k-points, spin-polarised): 20 s on 16 vCPUs (AMD EPYC).", "PBEsol+U single point with band energies, 3 runs (28 atoms, 60 k-points, spin-polarised): from 41 s (bands at 15 k-points) to 2.2 min (bands at 87 k-points) on 16 vCPUs (Intel Xeon), summing to 3.7 min.", "PBEsol+U DFPT permittivity and Born charges with their ground state (28 atoms, 40 k-points, further k-points of its own for the field's response, spin-polarised): 11 min on 16 vCPUs (Intel Xeon).", "r²SCAN+rVV10 finite-difference Γ-point phonons with their ground state (28 atoms, 120 k-points, spin-polarised): 8.2 h on 16 vCPUs (Intel Xeon).", "Together these used 632 vCPU-hours."]}}